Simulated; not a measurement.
{"formula": "Fe3GaGe2", "space_group": "P6/mmm", "property": "electric field gradients and quadrupole couplings", "method": {"name": "r²SCAN", "program": "dft", "known_error": "In our tests on 74 crystals, none a known magnet or with a U, 83 quadrupole couplings lay typically 10% from the measured ones, but small ones can be far off, and in four salts with nearly degenerate d orbitals Fe's Mössbauer splittings were mostly 1.6 to 3 times too large."}, "notes": ["The gradients are for atoms at rest. Vzz is the tensor's principal value of largest size. A coupling is the size of eQVzz/h, for the isotope's tabulated quadrupole moment Q (Stone, IAEA, INDC(NDS)-0833, 2021).", "The gradients are those of the magnetic state, whose order, uneven filling of the orbitals or slight distortion can give a site a gradient or an asymmetry that the structure's symmetry forbids. Where it makes a site's atoms differ, the largest is given. An NQR line leaves out the hyperfine field of that order, which would split it.", "The remaining notes are on the crystal's structure and ground state.", "r²SCAN puts the magnetic metals Cr, Fe and Co too low in energy beside many of their compounds, so one that has been made can seem unstable, most of all where that element is among its competing phases.", "r²SCAN can give a metal moments that are too large, or that the real one lacks, and can choose the wrong order."], "caution": "Some of these results are doubtful; see the notes after them.", "values": {"sites": {"Fe": {"Vzz_1e21_V_per_m2": -2.87, "asymmetry": 0.59}, "Ga": {"Vzz_1e21_V_per_m2": 22.2, "asymmetry": 0.0, "Vzz_axis": "along c", "isotope": "69Ga", "quadrupole_coupling_size_MHz": 91.6, "highest_NQR_line_MHz": 45.8}, "Ge": {"Vzz_1e21_V_per_m2": -16.4, "asymmetry": 0.0, "isotope": "73Ge", "quadrupole_coupling_size_MHz": 78.0, "highest_NQR_line_MHz": 13.0}}}, "structure": {"cell": {"a": 4.986, "c": 4.05}, "sites": [["Fe", "3f", 0.5, 0, 0], ["Ga", "1a", 0, 0, 0], ["Ge", "2d", "1/3", "2/3", 0.5]], "relaxed_in": "r²SCAN", "starting_structure": "a calculated one, made by putting other elements into a structure from the Materials Project or the Crystallography Open Database and relaxing it with the learned potential PET-OMat"}, "ground_state": {"method": "r²SCAN", "program": "dft", "energy_above_hull_meV_per_atom": 1, "magnetic_order": "antiferromagnetic"}, "notes_on_the_results": {"notes": ["By Löwdin's projections, Ga's p orbital along the axis of Vzz holds 0.42 electrons, and the two across it 0.91 each on average. These counts move charge from anions to cations, so they compare only between sites with like neighbours, and to about 0.03 electron. In our tests such counts followed large changes of a gradient, but not always those of about 10%.", "At Fe and Ge, a coarser mesh of k-points may change the gradient by up to a quarter, or by 0.04 × 10²¹ V/m² where it is small."]}, "run_times": {"this_property": ["r²SCAN single point with electric field gradients, 2 runs (12 atoms, spin-polarised): 13 s (600 k-points) and 19 s (1,352 k-points) on 16 vCPUs (AMD EPYC).", "r²SCAN single point (12 atoms, 600 k-points, spin-polarised): 16 s on 16 vCPUs (AMD EPYC).", "Together these used 13 vCPU-minutes."]}}